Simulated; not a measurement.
{"formula": "Ti3SnC2", "space_group": "P6_3/mmc", "property": "phonon-limited electrical resistivity", "method": {"name": "Harmonic phonons and their coupling to the electrons by linear response in r²SCAN, without spin–orbit coupling, and then the Boltzmann equation, whose result our own script scales to the converged plasma energy", "program": "dft", "known_error": "In our tests it gave 0.35 to 1.6 times the measured resistivities of 37 compounds, and typically 0.85 times."}, "notes": ["The mesh of phonons stands for a supercell 13 Å wide. The electrons' smearing of 0.4 eV, with which the phonons were calculated, can hide a weak charge-density wave. For the sums over the Fermi surface, the phonons and their coupling were interpolated onto a much denser mesh.", "The resistivity that is given without an axis is the inverse of the conductivity's mean over directions, the mean free path is a mean too, and the plasma energy a root mean square.", "The wire is a square one along the best of three directions at right angles, whose walls scatter every electron diffusely. Wires in other directions may differ: in our two tests on cubic metals, they gave up to 7% more in NiAl, and about twice as much in ReO₃.", "In our tests on 20 superconductors, λ in r²SCAN was typically 1.5 times the value inferred from experiment."], "caution": "Some of these results are doubtful; see the notes after them.", "structure": {"cell": {"a": 3.138, "c": 18.67}, "sites": [["Ti", "2a", 0, 0, 0], ["Ti", "4f", "1/3", "2/3", 0.1245], ["Sn", "2b", 0, 0, 0.25], ["C", "4f", "1/3", "2/3", 0.5685]], "relaxed_in": "r²SCAN", "starting_structure": "a calculated one from the Materials Project"}, "values": {"resistivity_300K_microohm_cm": 15, "resistivity_by_axis_300K_microohm_cm": {"a": 14, "c": 22}, "resistivity_rise_300K_percent_per_K": 0.45, "resistivity_77K_microohm_cm": 1.3, "resistivity_of_8nm_wire_along_best_of_three_axes_300K_microohm_cm": 29, "current_weighted_mean_free_path_300K_nm": 12, "drude_lifetime_300K_fs": 20, "electronic_thermal_conductivity_by_wiedemann_franz_300K_W_per_m_K": 47, "plasma_energy_eV": 4.0, "plasma_energy_by_axis_eV": {"a": 4.2, "c": 3.5}, "root_mean_square_fermi_speed_1e6_m_per_s": 0.48, "states_of_both_spins_at_fermi_level_per_eV_per_atom": 0.36, "electron_phonon_coupling_lambda": 0.25, "transport_electron_phonon_coupling": 0.28, "phonon_energy_below_which_half_of_the_transport_coupling_lies_meV": 32, "phonon_energy_below_which_half_of_the_resistivity_at_77K_lies_meV": 17}, "ground_state": {"method": "r²SCAN", "program": "dft", "energy_above_hull_meV_per_atom": 0, "magnetic_order": "none"}, "notes_on_the_results": {"notes": ["The density of states is averaged over much less than 0.1 eV, and a mean over that range differs from it.", "In μΩ cm, the resistivity is 1207 times the transport coupling, λ_tr, over the square of the plasma energy in eV, times 0.82 for how fully 300 K excites the phonons, and times 0.89 for the rest: the current favours the states that scatter least, and the bands change within kT of the Fermi level. The rise with temperature and the value at 77 K are by Ziman's formula, which at 77 K lay 10 to 80% above the full Boltzmann equation in our tests.", "The mean free path isn't scaled to the converged plasma energy, and its convergence with the mesh for the Fermi surface wasn't checked. With an eighth of the points on the mesh for the Fermi surface, the resistivity comes out 3% lower, and changes by up to 3% along single directions, and the wire's differs by 4%. The full mesh's density of states is within 3% of the converged one. The phonons' own mesh wasn't refined. At q = (0, 0, 0.5) and q = (0.5, 0, 0.5) in the reciprocal axes of the cell that is given, where a distortion would double the primitive cell, the phonons are merely interpolated, so an instability there could be missed."]}, "run_times": {"this_property": ["r²SCAN single point, 2 runs (12 atoms): 9 s (768 k-points) and 14 s (128 k-points) on 4 vCPUs.", "r²SCAN relaxation (12 atoms, 288 k-points, 4 steps): 18 s on 4 vCPUs (Intel Xeon 6975P-C).", "r²SCAN DFPT electron–phonon coupling with its ground state, Boltzmann resistivity and Eliashberg equations (12 atoms, 432 k-points, 16-point q-mesh, 8,192-point fine k- and q-mesh): 59 min on 60 vCPUs (AMD EPYC).", "Together these used 59 vCPU-hours."]}}